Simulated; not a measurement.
{"formula": "C9H6O4", "space_group": "P2_1/c", "property": "orbital make-up of the electronic states", "method": {"name": "r²SCAN+rVV10, with Löwdin's projections of the states", "program": "our DFT code", "known_error": "In our tests on 61 crystals, our DFT code and VASP agreed within 0.05 eV on a centre and 1 point on a share nine times in ten, but another choice of orbitals often changes a share by 10 to 60% of itself, and typically moves a centre by 0.1 eV, or by 0.3 for an early metal's d and 0.7 for a metal's p."}, "notes": ["Our DFT code projects the states on free atoms' orbitals, made orthogonal by Löwdin's method, and our own script averages over energy, so counts and shares are approximate.", "A shell's centre is the mean energy of the middle 80% of its filled states, over all its element's atoms, and its marks are the means around their 10% and 90% points. Its count includes its share of the bonds, so a formally empty shell has one too.", "What a shell has below the lowest energy that is counted, as in the 2s bands of N, O and F, is left out, so its count can be short.", "Energies are from the valence-band top, and states are counted down to −12 eV. A shell may have gaps between its marks, so its centre is a mean and needn't be a level. Weight in a distant band can pull a mark far out, and the centre too.", "The shares of the highest filled and the lowest empty state are means over any states that are degenerate with them. Those within 0.3 eV can differ, since a flatter band nearby can outweigh that state.", "The rest of the states lies in shells that aren't named, such as most elements' outer s, or in no orbital, as between the atoms.", "The remaining notes are on the crystal's structure and ground state.", "In a crystal of molecules, the gap in r²SCAN+rVV10 was typically 35 to 45% narrower than by G₀W₀ in our tests."], "structure": {"cell": {"a": 6.722, "b": 12.223, "c": 9.068, "beta": 111.35}, "sites": [["C", "4e", -0.0149, 0.1469, 0.1045], ["C", "4e", 0.1112, 0.0313, 0.3093], ["C", "4e", 0.1587, 0.5586, 0.9057], ["C", "4e", 0.1874, 0.1361, 0.363], ["C", "4e", 0.2852, 0.5361, 0.0635], ["C", "4e", 0.313, 0.1586, 0.5181], ["C", "4e", 0.3597, 0.612, 0.1957], ["C", "4e", 0.3586, 0.0678, 0.6183], ["C", "4e", 0.4838, 0.0598, 0.7917], ["H", "4e", 0.0454, 0.1539, 0.0083], ["H", "4e", 0.1025, 0.6397, 0.8629], ["H", "4e", 0.1779, 0.6779, 0.4293], ["H", "4e", 0.3754, 0.2392, 0.5592], ["H", "4e", 0.3505, 0.5855, 0.6755], ["H", "4e", 0.412, 0.1046, 0.8641], ["O", "4e", -0.0081, 0.0347, 0.1517], ["O", "4e", 0.1222, 0.2073, 0.2399], ["O", "4e", 0.3278, 0.7094, 0.2012], ["O", "4e", 0.4809, 0.5555, 0.328]], "relaxed_in": "r²SCAN+rVV10", "starting_structure": "a measured one from the Crystallography Open Database"}, "values": {"filled_shells": {"C 2p": {"electrons_per_atom": 2.5, "centre_eV": -5.92, "lower_mark_eV": -9.9, "upper_mark_eV": -1.7}, "H 1s": {"electrons_per_atom": 0.6, "centre_eV": -6.24, "lower_mark_eV": -9.3, "upper_mark_eV": -2.6}, "O 2p": {"electrons_per_atom": 4.3, "centre_eV": -4.92, "lower_mark_eV": -9.2, "upper_mark_eV": -1.6}}, "shares_within_0.3_eV_of_the_valence_band_top_percent": {"C 2p": 56, "O 2p": 36, "H 1s": 6, "the rest": 1}, "shares_within_0.3_eV_of_the_conduction_band_bottom_percent": {"C 2p": 72, "O 2p": 22, "H 1s": 2, "the rest": 4}, "shares_of_the_highest_filled_state_percent": {"C 2p": 57, "O 2p": 35, "H 1s": 6, "the rest": 1}, "shares_of_the_lowest_empty_state_percent": {"C 2p": 72, "O 2p": 23, "H 1s": 1, "the rest": 5}}, "ground_state": {"method": "r²SCAN+rVV10", "program": "our DFT code", "energy_above_hull_meV_per_atom": 270, "magnetic_order": "none"}, "notes_on_the_results": {"notes": ["The remaining notes are on the crystal's structure and ground state.", "Its volume ends 8% smaller than in the measured structure from which it began. The calculation leaves out thermal and zero-point expansion."]}, "run_times": {"this_property": ["Our DFT code, r²SCAN+rVV10 single point with density of states (76 atoms, 36 k-points, 315-point k-mesh for the density of states): 3.7 min on 16 vCPUs (Intel Xeon)."]}}